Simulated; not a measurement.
{"formula": "AlSnAsO6", "space_group": "P-31c", "property": "electric field gradients and quadrupole couplings", "method": {"name": "r²SCAN", "program": "dft", "known_error": "In our tests on 74 crystals, 83 quadrupole couplings of various elements lay typically 10% from the measured ones, and within 25% four times in five, though small ones can be far off."}, "notes": ["The gradients are for atoms at rest. Vzz is the tensor's principal value of largest size. A coupling is the size of eQVzz/h, for the isotope's tabulated quadrupole moment Q (Stone, IAEA, INDC(NDS)-0833, 2021).", "Spin–orbit coupling is left out, which can move the gradients at and beside Sn. In our tests it moved some heavy elements' by next to nothing, and Bi's in Bi₂Se₃ by over half.", "The remaining notes are on the crystal's structure and ground state.", "The gap in r²SCAN is typically 20 to 30% too narrow, by our tests."], "caution": "Some of these results are doubtful; see the notes after them.", "structure": {"cell": {"a": 4.817, "c": 8.808}, "sites": [["Al", "2c", "1/3", "2/3", 0.25], ["Sn", "2b", 0, 0, 0], ["As", "2d", "2/3", "1/3", 0.25], ["O", "12i", 0.0083, 0.3596, 0.6356]], "relaxed_in": "r²SCAN", "starting_structure": "a calculated one from the Alexandria database"}, "values": {"sites": {"Al": {"Vzz_1e21_V_per_m2": 0.6, "asymmetry": 0.0, "isotope": "27Al", "quadrupole_coupling_size_MHz": 2.11, "highest_NQR_line_MHz": 0.633}, "Sn": {"Vzz_1e21_V_per_m2": -2.59, "asymmetry": 0.0}, "As": {"Vzz_1e21_V_per_m2": 0.95, "asymmetry": 0.0, "Vzz_axis": "along c", "isotope": "75As", "quadrupole_coupling_size_MHz": 7.14, "highest_NQR_line_MHz": 3.57}, "O": {"Vzz_1e21_V_per_m2": -11.6, "asymmetry": 0.97, "isotope": "17O", "quadrupole_coupling_size_MHz": 7.16, "highest_NQR_line_MHz": 1.9}}}, "ground_state": {"method": "r²SCAN", "program": "dft", "energy_above_hull_meV_per_atom": 11, "magnetic_order": "none"}, "notes_on_the_results": {"notes": ["By Löwdin's projections, As's p orbital along the axis of Vzz holds 0.66 electrons, and the two across it 0.66 each on average. These counts move charge from anions to cations, so they compare only between sites with like neighbours, and to about 0.03 electron. In our tests an imbalance of under 0.2 electron followed the gradient poorly.", "Where the asymmetry is near 1, Vzz's sign and axis say little."]}, "run_times": {"this_property": ["r²SCAN single point with electric field gradients (18 atoms, 320 k-points): 12 s on 4 vCPUs (AMD EPYC).", "r²SCAN single point (18 atoms, 320 k-points): 19 s on 4 vCPUs (AMD EPYC).", "Together these used 2.1 vCPU-minutes."]}}